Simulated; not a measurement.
{"formula": "Ca2VO4", "space_group": "I-42d", "property": "electric field gradients and quadrupole couplings", "method": {"name": "r²SCAN+U (U = 1 eV on V)", "program": "dft", "known_error": "In our tests on 74 crystals, none a known magnet or with a U, 83 quadrupole couplings lay typically 10% from the measured ones, but small ones can be far off, and in four salts with nearly degenerate d orbitals Fe's Mössbauer splittings were mostly 1.6 to 3 times too large."}, "notes": ["The gradients are for atoms at rest. Vzz is the tensor's principal value of largest size. A coupling is the size of eQVzz/h, for the isotope's tabulated quadrupole moment Q (Stone, IAEA, INDC(NDS)-0833, 2021).", "The gradients are those of the magnetic state, whose order, uneven filling of the orbitals or slight distortion can give a site a gradient or an asymmetry that the structure's symmetry forbids. Where it makes a site's atoms differ, the largest is given. An NQR line leaves out the hyperfine field of that order, which would split it.", "The remaining notes are on the crystal's structure and ground state.", "r²SCAN+U can choose the wrong magnetic order, or give one to a crystal that really has none.", "A U can give moments to a compound with one d electron that really has none, as it does the metal SrVO₃, and VO₂, whose ions really pair."], "caution": "Some of these results are doubtful; see the notes after them.", "structure": {"cell": {"a": 7.751, "c": 6.94}, "sites": [["Ca", "8d", 0.2878, 0.25, 0.125], ["V", "4a", 0, 0, 0], ["O", "16e", 0.0411, 0.2053, 0.888]], "relaxed_in": "r²SCAN+U (U = 1 eV on V)", "starting_structure": "a calculated one from the Alexandria database"}, "values": {"sites": {"Ca": {"Vzz_1e21_V_per_m2": -3.08, "asymmetry": 0.12, "isotope": "43Ca", "quadrupole_coupling_size_MHz": 3.04, "highest_NQR_line_MHz": 0.651}, "V": {"Vzz_1e21_V_per_m2": 0.31, "asymmetry": 0.0, "Vzz_axis": "along c", "isotope": "51V", "quadrupole_coupling_size_MHz": 0.39, "highest_NQR_line_MHz": 0.084}, "O": {"Vzz_1e21_V_per_m2": -2.6, "asymmetry": 0.83, "isotope": "17O", "quadrupole_coupling_size_MHz": 1.61, "highest_NQR_line_MHz": 0.437}}}, "ground_state": {"method": "r²SCAN+U", "program": "dft", "energy_above_hull_meV_per_atom": 56, "magnetic_order": "antiferromagnetic"}, "notes_on_the_results": {"notes": ["By Löwdin's projections, V's d orbitals hold 3.28 electrons, and dxy + dx²−y² − (dxz + dyz)/2 − dz² is −0.50, with z along the axis of Vzz. These counts move charge from anions to cations, so they compare only between sites with like neighbours, and to about 0.03 electron. A positive imbalance makes Vzz more positive, but uneven p orbitals, which aren't counted, often outweigh it.", "Where the asymmetry is near 1, Vzz's sign and axis say little.", "The remaining notes are on the crystal's structure and ground state.", "Another structure of this formula, one built by analogy with a form of Ca₂MnO₄, in space group I4_1/acd, lies 44 meV per atom below the crystal.", "The electrons with a U may settle in several states, and this is the lowest that a search found in this cell."]}, "run_times": {"this_property": ["r²SCAN+U single point with electric field gradients (14 atoms, 192 k-points, spin-polarised): 25 s on 16 vCPUs (Intel Xeon).", "r²SCAN+U single point (14 atoms, 192 k-points, spin-polarised): 19 s on 16 vCPUs (AMD EPYC).", "Together these used 12 vCPU-minutes."]}}